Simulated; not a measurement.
{"formula": "TmAu2", "space_group": "I4/mmm", "property": "relaxed structure and ground state", "method": {"name": "B3LYP", "program": "our DFT code", "in_general": "The crystal is relaxed with density functional theory in our DFT code, a plane-wave PAW code, using B3LYP, a hybrid functional that was fitted to molecules, with a fifth of exact exchange, with spin. DFT starts from a learned potential's guess (PET-MAD or PET-OMat) where that lies near the starting structure, and from the starting structure too where the guess goes far. A few collinear magnetic orders are tried wherever a moment survives, and the relaxation keeps the starting symmetry unless such an order lowers it. All this is at 0 K, for perfectly ordered crystals, without zero-point energy, spin–orbit coupling, a Hubbard U or long-range dispersion forces. Here r²SCAN relaxes each crystal first and searches its magnetic orders. B3LYP then relaxes it again on a coarser k-mesh, and its energy is corrected to the usual mesh by the change that r²SCAN shows between the two. In HSE06, where we tested it, that leaves an error of about 2 meV per atom in an insulator, and up to 20 in a metal. Where both functionals give a crystal no moments and a gap of over 0.15 eV, and r²SCAN shows that the coarser mesh displaces its structure, that is corrected in the same way.", "caveats": ["Holding 4f in the core can leave false steps in formation energy against La and Lu, which keep it in the valence. We haven't measured them in B3LYP. A frozen 4f shell overstates the lanthanides' contraction. In our r²SCAN tests against measured cells, insulators' volumes were typically 2% too large with Pr or Nd and 1 to 2% too small with Dy to Tm, against 0.5% too large with Y, La or Lu.", "Our PAW files hold the 4f electrons of Tm in the core, as those of a trivalent ion, so its 4f moments and levels are left out unless a method treats that shell by name."]}, "notes": ["Tm is calculated as trivalent, with its 4f electrons held in the core, so their moment and levels are left out. Its PAW file is pslibrary's, regenerated by Quantum ESPRESSO 7.5's atomic code with an added f projector that was set by agreement with VASP.", "Holding 4f in the core can leave false steps in formation energy against La and Lu, which keep it in the valence. We haven't measured them in B3LYP. A frozen 4f shell overstates the lanthanides' contraction. In our r²SCAN tests against measured cells, insulators' volumes were typically 2% too large with Pr or Nd and 1 to 2% too small with Dy to Tm, against 0.5% too large with Y, La or Lu.", "B3LYP began from r²SCAN's result, and ran on a coarser k-mesh. Its energy is corrected to the usual mesh by the change that r²SCAN shows between the two, which in a metal leaves it uncertain by 5 to 20 meV per atom."], "structure": {"cell": {"a": 3.748, "c": 9.043}, "sites": [["Tm", "2a", 0, 0, 0], ["Au", "4e", 0, 0, 0.337]], "relaxed_in": "B3LYP", "starting_structure": "a measured one from the Crystallography Open Database", "before_relaxation": {"space_group": "I4/mmm", "cell": {"a": 3.644, "c": 8.896}, "sites": [["Tm", "2a", 0, 0, 0], ["Au", "4e", 0, 0, 0.333]]}}, "values": {"volume_Å3_per_atom": 21.18, "density_g_per_cm3": 14.71, "formation_energy_eV_per_atom": -0.991, "band_gap_eV": 0.0, "magnetic_order_without_4f_moments": "none"}, "measured": ["Measured at an unlisted temperature: a = 3.644 Å and c = 8.896 Å (Atoji, The Journal of Chemical Physics, 1970; COD 1510472). The relaxed volume is 7.5% larger. In the measured cell, the relaxed fractional coordinates put every atom within 0.04 Å of its measured place."], "notes_on_the_results": {"notes": ["Relaxed TmAu₂: space group I4/mmm, 3 atoms in the primitive cell, 21.18 Å³ per atom, 14.71 g/cm³", "Neighbours: Tm has 10 Au (8 at 3.03 and 2 at 3.05 Å). Au has 5 Au (1 at 2.95 and 4 at 3.08 Å) and 5 Tm (4 at 3.03 and 1 at 3.05 Å). The shortest Tm–Tm distance is 3.75 Å.", "Formation energy: −0.991 eV per atom, from hcp Tm (space group P6_3/mmc, with weak ferrimagnetic 5d moments in B3LYP) and fcc Au (space group Fm-3m).", "Magnetism: no moments. Tm's 4f moment is left out, since its 4f electrons are held in the core. No lower state with moments came from a search in r²SCAN.", "r²SCAN had relaxed the crystal to 20.00 Å³ per atom.", "Band gap (B3LYP): none, so it is a metal."]}, "run_times": {"this_calculation": ["Our DFT code, r²SCAN single point, 6 runs (3 atoms): from 4 s (512 k-points, light settings) to 11 s (3,888 k-points) on 4 vCPUs (AMD EPYC), summing to 36 s.", "Our DFT code, r²SCAN relaxation (3 atoms, 600 k-points, 5 steps): 9 s on 4 vCPUs (AMD EPYC).", "Our DFT code, r²SCAN relaxation (3 atoms, 3,888 k-points, 4 steps): 6 s on 16 vCPUs (AMD EPYC).", "Our DFT code, B3LYP relaxation (3 atoms, 432 k-points, 6 steps): 2.2 min on 16 vCPUs (AMD EPYC).", "Together these used 39 vCPU-minutes."]}}